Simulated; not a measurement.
{"material": "amorphous SiO₂/largely crystalline HfO₂ with an oxide layer of 50% Ge and 50% La", "family": "dipole layers between amorphous silica and largely crystalline hafnia", "design": {"dopant": "Ge", "codopant": "La", "share": 50}, "added_cations_1e14_per_cm2": {"Ge": 3.63, "La": 3.63}, "method": "Learned potentials made this structure. NEP89 quenched the two films, and PET-MAD relaxed them, and then, with every mass set to 25 u, melted the middle of the stack at 5000 K, held it at 3200 K for 4.5 ps, cooled it to 1400 K in 9 ps and then to 100 K, and relaxed it. r²SCAN at 500 eV (PAW, Γ point, dipole correction) then relaxed it for up to 12 steps, towards 0.12 eV/Å. Atoms tagged 0 stayed where the potentials put them, and those tagged 2 moved as one body. The undoped stacks' and crystalline oxides' values were calculated beforehand in the DFT code, with the same PAW files. A threshold shift is the vacuum step of a blank, which is the same stack with a layer of HfO₂, less this stack's.", "check_against_measurements": "This method missed its check: for six elements, differences between mean shifts were 0.32 V off, where 0.25 was allowed and predicting no change gives 0.44. That supports a large change's direction, and not its size. The other quantities are unchecked. No measured shift was compared for Ge.", "limits": "There is no silicon channel, gate metal or fixed charge, and the layer was put at the interface by hand. The potentials have no explicit long-range electrostatics. PET-MAD's energies favour large dipoles more than r²SCAN's do, so it probably exaggerates differences between layers. The slab's free faces can set its gap. The melt's height is fixed by an assumed volume for each oxide, which the added thickness mostly repeats.", "note": "This is one small glass. Its step scatters from glass to glass by 0.6 to 1.2 V, depending on the layer, so only the mean of many is a prediction. A state's shares are as the DFT code divides it among the atoms, and another division would give other shares.", "zero_of_the_shifts": "The blank only adds HfO₂ to HfO₂, which should shift nothing, yet its vacuum step lies 0.26 ± 0.05 V from that of the stack with no layer, for an unknown cause. So the zero of these shifts is unsure by about that much, and those from the blank were mostly more negative than the measured ones.", "threshold_shift_of_all_cells_V": {"mean": -0.325, "standard_error": 0.071, "cells": 128, "mean_from_the_stack_with_no_layer": -0.06}, "r2SCAN": {"vacuum_step_hafnia_less_silica_eV": -1.278, "slab_gap_eV": 4.019, "highest_filled_state_shares": {"O": 0.94, "Si": 0.03, "Hf": 0.0, "La": 0.02, "Ge": 0.0}, "lowest_empty_state_shares": {"O": 0.33, "Si": 0.01, "Hf": 0.04, "La": 0.58, "Ge": 0.04}, "threshold_shift_V": 0.224, "largest_force_left_eV_per_angstrom": 0.084, "dopants": {"Ge": {"effective_coordination_number": 3.97, "oxygen_bond_angstrom": 1.755, "share_of_its_oxygens_on_Si": 0.21, "share_of_its_oxygens_on_Hf": 0.5}, "La": {"effective_coordination_number": 4.98, "oxygen_bond_angstrom": 2.399, "share_of_its_oxygens_on_Si": 0.44, "share_of_its_oxygens_on_Hf": 0.44}}, "Si_O_Si_bridges": 40, "oxygens_on_one_Si": 15, "O_O_bonds": 0}, "structure_from_the_learned_potentials": {"cell_angstrom": [10.5, 10.5, 29.0], "elements": "O Si O O O Si Si Si Si O O Si O O Si O O Si O O O Si O O O O O Si Si Si O O O O O Si O Si O Si O O O Si Si O O O Si Si O O Si O Si O O O O O O Si O O Si O O O O O O Si Hf O O Hf O Hf O Hf O O Hf O Hf O O O O O Hf Hf Hf O O Hf O O O Hf O Hf O Hf O O O O Hf Hf Hf Hf O Hf O O O Hf O O O O O Hf O Hf O O O O Hf O O O O Hf O O O O O Hf O O O La O O O O Ge O O O O O La O La Ge Ge O O O Ge La", "tags": "0001011010000111101011011110001101000101110000011001111010000110010101112222112111222211111122212211222211112211122221122121221111122111212222111111111111111111111111", "positions_angstrom": [[9.705, 2.914, 5.113], [5.353, 4.503, 6.524], [2.316, 9.972, 5.638], [6.056, 3.784, 10.484], [0.91, 6.389, 7.454], [10.141, 8.735, 13.562], [6.495, 9.531, 10.753], [0.956, 6.766, 5.854], [0.055, 8.125, 10.491], [6.154, 0.969, 7.719], [7.594, 1.298, 5.551], [10.492, 2.656, 8.263], [0.578, 3.699, 7.168], [7.154, 8.84, 9.471], [4.942, 2.754, 11.078], [10.456, 9.716, 10.043], [2.426, 10.091, 9.873], [9.18, 1.547, 5.89], [4.952, 9.941, 10.066], [6.654, 5.392, 6.145], [0.932, 3.932, 11.661], [3.444, 10.038, 11.107], [1.204, 1.643, 8.641], [3.154, 0.732, 12.1], [6.214, 8.413, 11.879], [4.821, 7.03, 13.807], [8.741, 7.987, 13.982], [7.882, 5.614, 7.15], [3.874, 9.891, 6.174], [2.011, 6.292, 8.639], [0.179, 8.147, 12.116], [6.59, 6.268, 9.864], [5.508, 2.968, 6.007], [1.112, 3.537, 18.428], [10.183, 0.298, 5.54], [0.75, 9.684, 6.103], [4.953, 0.424, 5.472], [7.736, 7.345, 9.388], [9.308, 1.839, 7.488], [2.341, 4.59, 11.193], [7.207, 0.356, 11.176], [3.528, 3.524, 11.306], [0.666, 5.363, 5.031], [6.073, 1.426, 6.154], [3.725, 6.947, 6.337], [9.153, 5.271, 6.306], [5.13, 4.514, 8.145], [2.304, 5.04, 9.621], [10.057, 3.179, 11.144], [10.303, 4.247, 5.847], [4.221, 5.457, 5.879], [9.98, 3.436, 9.545], [1.057, 0.005, 9.106], [5.292, 9.692, 13.861], [6.333, 4.761, 9.266], [3.804, 10.355, 7.739], [10.374, 1.632, 11.543], [2.442, 7.147, 5.401], [4.506, 8.368, 6.1], [0.769, 9.697, 7.737], [0.193, 8.203, 5.637], [4.968, 8.354, 12.938], [6.678, 7.265, 15.874], [7.91, 7.113, 7.801], [4.909, 0.551, 8.688], [1.307, 7.353, 9.758], [7.689, 4.542, 8.371], [4.633, 1.791, 9.723], [3.37, 6.848, 7.933], [3.673, 8.675, 11.954], [9.166, 7.319, 10.143], [9.677, 0.055, 19.386], [0.899, 6.559, 23.53], [0.89, 2.557, 21.962], [0.898, 5.082, 22.146], [4.397, 1.305, 23.542], [0.785, 8.421, 14.697], [4.776, 6.67, 15.838], [2.648, 5.409, 23.962], [0.98, 2.222, 19.875], [9.672, 4.048, 16.678], [8.208, 5.192, 14.591], [6.146, 3.968, 22.436], [6.148, 0.157, 23.969], [0.895, 1.302, 23.542], [7.894, 10.336, 22.148], [3.559, 0.875, 15.494], [2.686, 3.688, 20.39], [2.569, 8.912, 20.238], [1.066, 5.981, 18.033], [6.083, 4.734, 18.288], [4.427, 2.335, 19.934], [7.897, 6.558, 23.533], [4.393, 7.806, 21.955], [0.897, 10.337, 22.141], [9.775, 4.901, 18.433], [2.645, 2.599, 23.917], [7.892, 2.559, 21.957], [5.425, 4.709, 16.13], [0.969, 7.169, 16.21], [6.149, 7.848, 23.91], [7.896, 1.307, 23.541], [4.398, 10.333, 22.154], [2.647, 3.967, 22.441], [0.478, 0.566, 18.553], [4.271, 3.531, 18.318], [2.778, 1.237, 19.622], [9.764, 6.521, 19.87], [6.146, 9.22, 22.438], [9.646, 9.223, 22.427], [6.434, 9.917, 18.444], [2.698, 4.87, 18.702], [5.97, 1.088, 19.653], [4.397, 6.553, 23.537], [2.64, 7.851, 23.908], [9.639, 2.603, 23.919], [7.892, 7.808, 21.948], [1.004, 7.588, 19.722], [4.211, 6.248, 17.931], [9.648, 5.414, 23.96], [4.396, 5.082, 22.147], [3.842, 8.58, 16.023], [9.647, 7.854, 23.898], [4.39, 7.64, 19.807], [4.393, 2.555, 21.957], [2.645, 9.219, 22.433], [2.716, 6.105, 15.42], [9.505, 3.68, 20.071], [7.882, 5.678, 18.383], [6.202, 8.834, 20.343], [7.781, 7.262, 19.78], [9.648, 0.159, 23.958], [6.147, 5.407, 23.961], [9.815, 9.112, 20.126], [7.698, 8.439, 18.26], [7.788, 2.294, 19.794], [2.642, 0.157, 23.961], [5.951, 6.29, 19.813], [7.896, 5.086, 22.145], [0.899, 7.808, 21.944], [6.144, 2.6, 23.912], [9.645, 3.97, 22.441], [6.132, 3.657, 20.297], [1.197, 8.426, 17.795], [5.962, 0.105, 16.542], [8.204, 1.526, 12.793], [9.95, 10.34, 13.516], [2.691, 3.497, 14.251], [2.658, 6.374, 20.045], [4.562, 9.098, 18.45], [4.702, 10.005, 15.477], [9.928, 2.687, 14.256], [5.508, 2.365, 12.566], [8.692, 3.536, 11.86], [8.267, 0.475, 18.684], [2.543, 5.693, 12.405], [2.611, 10.202, 17.842], [9.539, 6.881, 16.43], [1.306, 1.411, 13.352], [2.14, 5.146, 14.037], [8.233, 6.858, 15.238], [9.663, 1.245, 20.5], [0.468, 5.412, 14.556], [7.306, 3.155, 18.104], [9.643, 4.228, 14.975], [4.8, 2.852, 14.836]]}, "structure_after_r2SCAN": {"cell_angstrom": [10.5, 10.5, 29.0], "elements": "O Si O O O Si Si Si Si O O Si O O Si O O Si O O O Si O O O O O Si Si Si O O O O O Si O Si O Si O O O Si Si O O O Si Si O O Si O Si O O O O O O Si O O Si O O O O O O Si Hf O O Hf O Hf O Hf O O Hf O Hf O O O O O Hf Hf Hf O O Hf O O O Hf O Hf O Hf O O O O Hf Hf Hf Hf O Hf O O O Hf O O O O O Hf O Hf O O O O Hf O O O O Hf O O O O O Hf O O O La O O O O Ge O O O O O La O La Ge Ge O O O Ge La", "tags": "0001011010000111101011011110001101000101110000011001111010000110010101112222112111222211111122212211222211112211122221122121221111122111212222111111111111111111111111", "positions_angstrom": [[9.705, 2.914, 5.113], [5.353, 4.503, 6.524], [2.316, 9.972, 5.638], [6.022, 3.802, 10.487], [0.91, 6.389, 7.454], [10.174, 8.834, 13.435], [6.521, 9.537, 10.658], [0.956, 6.766, 5.854], [0.05, 8.122, 10.438], [6.154, 0.969, 7.719], [7.594, 1.298, 5.551], [10.492, 2.656, 8.263], [0.578, 3.699, 7.168], [7.204, 8.869, 9.384], [4.936, 2.736, 11.062], [10.429, 9.714, 10.009], [2.413, 10.056, 9.817], [9.18, 1.547, 5.89], [4.962, 9.911, 10.001], [6.654, 5.392, 6.145], [0.932, 3.974, 11.626], [3.453, 9.952, 11.017], [1.204, 1.643, 8.641], [3.193, 0.62, 12.038], [6.277, 8.354, 11.72], [4.872, 6.928, 13.571], [8.749, 8.15, 13.854], [7.882, 5.614, 7.15], [3.874, 9.891, 6.174], [2.011, 6.292, 8.639], [0.215, 8.164, 12.047], [6.582, 6.279, 9.846], [5.508, 2.968, 6.007], [1.156, 3.577, 18.037], [10.183, 0.298, 5.54], [0.75, 9.684, 6.103], [4.953, 0.424, 5.472], [7.735, 7.35, 9.375], [9.308, 1.839, 7.488], [2.358, 4.562, 11.114], [7.169, 0.385, 11.09], [3.479, 3.431, 11.262], [0.666, 5.363, 5.031], [6.073, 1.426, 6.154], [3.725, 6.947, 6.337], [9.153, 5.271, 6.306], [5.13, 4.514, 8.145], [2.317, 5.002, 9.552], [10.061, 3.229, 11.084], [10.303, 4.247, 5.847], [4.221, 5.457, 5.879], [10.003, 3.52, 9.495], [1.038, 0.012, 9.095], [5.282, 9.629, 13.6], [6.331, 4.765, 9.264], [3.804, 10.355, 7.739], [10.389, 1.674, 11.405], [2.442, 7.147, 5.401], [4.506, 8.368, 6.1], [0.769, 9.697, 7.737], [0.193, 8.203, 5.637], [4.997, 8.259, 12.721], [6.7, 7.348, 15.642], [7.91, 7.113, 7.801], [4.909, 0.551, 8.688], [1.312, 7.34, 9.745], [7.689, 4.542, 8.371], [4.641, 1.779, 9.714], [3.37, 6.848, 7.933], [3.687, 8.541, 11.765], [9.163, 7.307, 10.13], [9.69, 0.112, 18.997], [0.929, 6.614, 23.139], [0.921, 2.612, 21.571], [0.929, 5.137, 21.755], [4.427, 1.36, 23.151], [0.842, 8.532, 14.533], [4.827, 6.711, 15.585], [2.679, 5.463, 23.571], [0.994, 2.276, 19.486], [9.643, 4.078, 16.369], [8.254, 5.322, 14.286], [6.177, 4.023, 22.045], [6.179, 0.211, 23.578], [0.926, 1.356, 23.151], [7.925, 10.39, 21.757], [3.402, 0.831, 15.199], [2.728, 3.737, 19.998], [2.611, 8.956, 19.863], [1.1, 6.022, 17.735], [6.136, 4.797, 17.994], [4.448, 2.373, 19.546], [7.928, 6.612, 23.142], [4.424, 7.86, 21.564], [0.927, 10.392, 21.75], [9.794, 4.972, 18.085], [2.676, 2.653, 23.525], [7.922, 2.613, 21.565], [5.509, 4.779, 15.87], [1.018, 7.198, 15.945], [6.18, 7.903, 23.519], [7.927, 1.361, 23.149], [4.428, 10.388, 21.762], [2.677, 4.021, 22.049], [0.484, 0.641, 18.17], [4.298, 3.537, 17.905], [2.799, 1.289, 19.253], [9.782, 6.584, 19.522], [6.177, 9.275, 22.047], [9.676, 9.277, 22.035], [6.446, 9.974, 18.064], [2.736, 4.908, 18.332], [5.996, 1.142, 19.26], [4.428, 6.608, 23.146], [2.671, 7.906, 23.516], [9.67, 2.657, 23.527], [7.923, 7.863, 21.556], [1.041, 7.613, 19.384], [4.275, 6.287, 17.654], [9.678, 5.468, 23.569], [4.427, 5.136, 21.756], [3.797, 8.573, 15.708], [9.678, 7.908, 23.506], [4.423, 7.669, 19.438], [4.424, 2.609, 21.566], [2.676, 9.274, 22.041], [2.762, 6.094, 15.259], [9.547, 3.729, 19.704], [7.906, 5.755, 18.036], [6.243, 8.91, 19.95], [7.818, 7.347, 19.408], [9.679, 0.213, 23.567], [6.178, 5.461, 23.57], [9.83, 9.177, 19.749], [7.73, 8.517, 17.877], [7.819, 2.328, 19.414], [2.673, 0.211, 23.57], [6.008, 6.349, 19.51], [7.927, 5.14, 21.754], [0.93, 7.862, 21.553], [6.174, 2.654, 23.52], [9.676, 4.025, 22.05], [6.147, 3.701, 19.912], [1.2, 8.474, 17.503], [5.845, 0.24, 16.183], [8.251, 1.523, 12.689], [10.007, 10.433, 13.378], [2.73, 3.499, 14.16], [2.698, 6.405, 19.696], [4.602, 9.115, 18.072], [4.606, 10.017, 15.148], [9.99, 2.761, 14.034], [5.5, 2.342, 12.545], [8.68, 3.566, 11.775], [8.287, 0.538, 18.285], [2.628, 5.691, 12.273], [2.613, 10.228, 17.518], [9.591, 6.886, 16.194], [1.393, 1.475, 13.238], [2.196, 5.136, 13.882], [8.264, 6.941, 15.03], [9.677, 1.291, 20.124], [0.518, 5.48, 14.327], [7.358, 3.215, 17.742], [9.658, 4.322, 14.677], [4.854, 2.827, 14.817]]}, "run_times": ["melt and quench of 2 cells with the learned potential PET-MAD, 64 runs (166 atoms): 2,904 to 7,029 s each on 4 vCPUs (AMD EPYC, Intel Xeon).", "r²SCAN relaxation, 128 runs (166 atoms): 100 to 1,535 s each on 16 vCPUs (AMD EPYC, Intel Xeon).", "HSE06 single point, 4 runs (166 atoms): 404 to 807 s each on 16 vCPUs (AMD EPYC, Intel Xeon)."]}